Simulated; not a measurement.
{"material": "amorphous SiO₂/largely crystalline HfO₂ with an oxide layer of 50% Ag and 50% Mg", "family": "dipole layers between amorphous silica and largely crystalline hafnia", "design": {"dopant": "Mg", "codopant": "Ag", "share": 50}, "added_cations_1e14_per_cm2": {"Ag": 3.63, "Mg": 3.63}, "method": "Learned potentials made this structure. NEP89 quenched the two films, and PET-MAD relaxed them, and then, with every mass set to 25 u, melted the middle of the stack at 5000 K, held it at 3200 K for 4.5 ps, cooled it to 1400 K in 9 ps and then to 100 K, and relaxed it. r²SCAN at 500 eV (PAW, Γ point, dipole correction) then relaxed it for up to 12 steps, towards 0.12 eV/Å. Atoms tagged 0 stayed where the potentials put them, and those tagged 2 moved as one body. The undoped stacks' and crystalline oxides' values were calculated beforehand in the DFT code, with the same PAW files. A threshold shift is the vacuum step of a blank, which is the same stack with a layer of HfO₂, less this stack's.", "check_against_measurements": "This method missed its check: for six elements, differences between mean shifts were 0.32 V off, where 0.25 was allowed and predicting no change gives 0.44. That supports a large change's direction, and not its size. The other quantities are unchecked. No measured shift was compared for Ag.", "limits": "There is no silicon channel, gate metal or fixed charge, and the layer was put at the interface by hand. The potentials have no explicit long-range electrostatics. PET-MAD's energies favour large dipoles more than r²SCAN's do, so it probably exaggerates differences between layers. The slab's free faces can set its gap. The melt's height is fixed by an assumed volume for each oxide, which the added thickness mostly repeats.", "note": "This is one small glass. Its step scatters from glass to glass by 0.6 to 1.2 V, depending on the layer, so only the mean of many is a prediction. A state's shares are as the DFT code divides it among the atoms, and another division would give other shares.", "zero_of_the_shifts": "The blank only adds HfO₂ to HfO₂, which should shift nothing, yet its vacuum step lies 0.26 ± 0.05 V from that of the stack with no layer, for an unknown cause. So the zero of these shifts is unsure by about that much, and those from the blank were mostly more negative than the measured ones.", "threshold_shift_of_all_cells_V": {"mean": -0.776, "standard_error": 0.081, "cells": 123, "mean_from_the_stack_with_no_layer": -0.506}, "r2SCAN": {"vacuum_step_hafnia_less_silica_eV": -1.311, "slab_gap_eV": 2.274, "highest_filled_state_shares": {"O": 0.46, "Si": 0.01, "Hf": 0.03, "Ag": 0.5, "Mg": 0.0}, "lowest_empty_state_shares": {"O": 0.36, "Si": 0.04, "Hf": 0.0, "Ag": 0.59, "Mg": 0.01}, "threshold_shift_V": -0.028, "largest_force_left_eV_per_angstrom": 0.212, "dopants": {"Ag": {"effective_coordination_number": 3.48, "oxygen_bond_angstrom": 2.349, "share_of_its_oxygens_on_Si": 0.77, "share_of_its_oxygens_on_Hf": 0.31}, "Mg": {"effective_coordination_number": 3.67, "oxygen_bond_angstrom": 1.964, "share_of_its_oxygens_on_Si": 0.62, "share_of_its_oxygens_on_Hf": 0.38}}, "Si_O_Si_bridges": 43, "oxygens_on_one_Si": 11, "O_O_bonds": 0}, "structure_from_the_learned_potentials": {"cell_angstrom": [10.5, 10.5, 29.0], "elements": "O Si O O O O Si O O O Si O O O Si O O Si O Si O Si O O O Si O Si Si O Si Si O O O O Si O O O O O Si O O O O O Si Si Si Si O O O O O O O O Si O O Si Si Si O O Si O Si O Hf O O O Hf Hf Hf O O O Hf Hf O O O Hf Hf O O Hf O O O O Hf O O Hf Hf Hf O O O O O O Hf O Hf O O O O O Hf O Hf Hf O Hf O Hf O O O O O O Hf O Hf O O O O O Hf Hf O O O O O Ag O O Ag Mg Ag O Mg Ag O O Mg Mg", "tags": "10101111011001011011101010001011110111000010000100101010010000010110110022222221112212211212111112211222112221112121212121212121221122121211121111111111111111", "positions_angstrom": [[5.45, 2.543, 12.745], [9.276, 6.598, 9.116], [1.351, 0.08, 10.807], [2.996, 5.014, 5.398], [5.982, 5.247, 10.264], [0.434, 9.073, 13.066], [9.759, 6.905, 15.752], [0.395, 1.01, 13.224], [1.563, 6.036, 7.13], [8.561, 6.001, 10.552], [0.367, 1.124, 11.594], [9.256, 2.443, 7.683], [2.486, 1.594, 9.123], [8.84, 0.1, 14.435], [8.118, 1.306, 7.572], [9.352, 1.076, 10.927], [3.569, 6.107, 15.618], [5.619, 5.34, 8.67], [4.003, 0.872, 11.259], [2.971, 10.237, 10.694], [7.208, 4.636, 12.554], [3.418, 9.474, 7.653], [1.798, 5.136, 13.853], [8.483, 7.932, 8.597], [0.94, 6.694, 15.887], [4.455, 5.193, 6.101], [5.246, 6.572, 5.739], [1.819, 4.564, 6.466], [5.334, 1.026, 12.192], [4.248, 5.209, 7.759], [2.183, 6.357, 14.831], [1.84, 2.994, 9.915], [9.464, 4.451, 18.06], [7.938, 3.298, 10.527], [0.328, 7.123, 9.062], [5.426, 7.286, 14.048], [10.392, 10.205, 14.175], [2.783, 4.164, 10.41], [0.644, 3.569, 8.97], [4.739, 2.2, 7.816], [10.146, 8.079, 6.688], [4.772, 8.794, 7.077], [6.275, 3.668, 13.571], [6.522, 4.073, 8.15], [7.016, 1.912, 6.538], [3.622, 9.763, 9.255], [6.17, 6.789, 8.197], [6.789, 0.899, 11.405], [5.922, 2.996, 7.059], [5.887, 7.631, 6.824], [7.88, 1.66, 10.48], [8.675, 8.676, 7.172], [1.243, 6.908, 11.807], [8.685, 10.321, 7.22], [1.03, 2.568, 11.283], [0.257, 4.085, 6.363], [2.465, 3.141, 6.987], [2.515, 7.778, 13.998], [2.119, 8.528, 7.506], [7.323, 1.287, 8.987], [10.026, 3.853, 7.816], [3.101, 0.407, 6.92], [5.366, 3.873, 5.799], [1.738, 8.207, 12.574], [0.922, 7.451, 7.568], [7.41, 4.783, 10.95], [6.114, 5.783, 16.166], [9.201, 5.213, 8.217], [5.087, 6.01, 14.937], [2.956, 9.007, 11.811], [3.167, 1.871, 7.668], [7.318, 8.254, 6.334], [9.737, 2.441, 22.072], [8.382, 9.445, 23.532], [3.132, 5.941, 23.542], [8.382, 5.94, 23.534], [9.75, 5.94, 22.065], [7.081, 4.188, 23.171], [9.75, 9.442, 22.063], [9.541, 6.14, 19.9], [4.272, 2.486, 19.97], [7.21, 1.242, 17.545], [1.835, 7.69, 23.172], [7.087, 7.691, 23.163], [1.354, 7.847, 18.421], [8.324, 0.705, 21.582], [5.932, 2.443, 23.6], [0.075, 2.715, 17.988], [8.127, 7.79, 19.433], [3.074, 4.183, 21.591], [9.632, 2.633, 16.207], [1.828, 0.693, 23.179], [9.564, 7.5, 17.354], [6.963, 9.627, 19.423], [6.999, 5.947, 19.682], [5.307, 9.412, 16.055], [5.413, 9.283, 17.96], [0.68, 2.441, 23.602], [5.603, 4.188, 21.787], [5.689, 2.465, 18.344], [2.896, 4.107, 19.374], [4.498, 5.941, 22.07], [0.354, 4.188, 21.789], [5.942, 5.946, 23.592], [1.791, 2.329, 19.258], [9.521, 2.527, 19.816], [3.086, 7.693, 21.588], [5.602, 0.695, 21.787], [4.486, 2.442, 22.079], [1.783, 5.816, 19.805], [3.102, 0.763, 19.46], [4.278, 5.89, 19.916], [5.943, 9.44, 23.593], [4.591, 0.748, 18.097], [5.613, 7.693, 21.776], [9.821, 0.687, 17.999], [7.081, 0.694, 23.171], [6.988, 2.423, 19.846], [4.497, 9.443, 22.071], [0.35, 9.501, 17.58], [3.124, 2.444, 23.56], [3.004, 7.529, 19.518], [8.325, 4.182, 21.583], [8.11, 4.227, 19.534], [0.691, 5.944, 23.596], [1.952, 10.336, 18.194], [3.131, 9.444, 23.544], [4.384, 4.118, 18.002], [0.354, 0.695, 21.788], [3.073, 0.705, 21.593], [5.622, 5.897, 18.145], [4.023, 9.371, 19.899], [1.829, 4.188, 23.178], [8.374, 2.443, 23.551], [9.235, 7.972, 14.694], [0.364, 7.692, 21.779], [6.907, 4.092, 17.868], [8.337, 7.693, 21.578], [8.24, 0.721, 19.33], [0.409, 5.992, 18.351], [9.513, 9.324, 19.756], [0.69, 9.438, 23.595], [4.279, 7.557, 17.984], [6.81, 7.685, 17.911], [5.09, 4.642, 14.068], [0.42, 3.675, 14.794], [5.304, 10.357, 13.27], [1.467, 4.318, 17.798], [7.208, 8.34, 15.538], [2.057, 5.148, 11.899], [9.351, 6.958, 12.663], [0.59, 9.945, 15.634], [8.131, 1.442, 15.672], [7.427, 9.502, 13.101], [9.179, 5.48, 15.452], [7.157, 3.052, 14.785], [7.992, 4.243, 16.184], [4.51, 8.943, 14.302]]}, "structure_after_r2SCAN": {"cell_angstrom": [10.5, 10.5, 29.0], "elements": "O Si O O O O Si O O O Si O O O Si O O Si O Si O Si O O O Si O Si Si O Si Si O O O O Si O O O O O Si O O O O O Si Si Si Si O O O O O O O O Si O O Si Si Si O O Si O Si O Hf O O O Hf Hf Hf O O O Hf Hf O O O Hf Hf O O Hf O O O O Hf O O Hf Hf Hf O O O O O O Hf O Hf O O O O O Hf O Hf Hf O Hf O Hf O O O O O O Hf O Hf O O O O O Hf Hf O O O O O Ag O O Ag Mg Ag O Mg Ag O O Mg Mg", "tags": "10101111011001011011101010001011110111000010000100101010010000010110110022222221112212211212111112211222112221112121212121212121221122121211121111111111111111", "positions_angstrom": [[5.498, 2.591, 12.633], [9.276, 6.598, 9.116], [1.371, 0.068, 10.72], [2.996, 5.014, 5.398], [5.968, 5.253, 10.261], [0.388, 9.01, 12.717], [9.792, 7.051, 15.576], [0.413, 0.877, 13.162], [1.563, 6.036, 7.13], [8.549, 6.022, 10.543], [0.393, 1.082, 11.558], [9.256, 2.443, 7.683], [2.486, 1.594, 9.123], [8.8, 0.043, 14.173], [8.118, 1.306, 7.572], [9.383, 1.093, 10.866], [3.492, 6.078, 15.449], [5.619, 5.34, 8.67], [4.017, 0.965, 11.18], [2.997, 10.298, 10.669], [7.204, 4.708, 12.528], [3.418, 9.474, 7.653], [1.838, 5.13, 13.584], [8.483, 7.932, 8.597], [0.892, 6.517, 15.71], [4.455, 5.193, 6.101], [5.246, 6.572, 5.739], [1.819, 4.564, 6.466], [5.354, 1.078, 12.104], [4.248, 5.209, 7.759], [2.14, 6.316, 14.624], [1.847, 2.974, 9.899], [9.778, 4.543, 17.589], [7.958, 3.326, 10.516], [0.328, 7.123, 9.062], [5.144, 7.203, 13.647], [10.316, 9.95, 14.017], [2.872, 4.109, 10.286], [0.644, 3.569, 8.97], [4.739, 2.2, 7.816], [10.146, 8.079, 6.688], [4.772, 8.794, 7.077], [6.298, 3.691, 13.506], [6.522, 4.073, 8.15], [7.016, 1.912, 6.538], [3.622, 9.763, 9.255], [6.17, 6.789, 8.197], [6.822, 0.925, 11.353], [5.922, 2.996, 7.059], [5.887, 7.631, 6.824], [7.919, 1.689, 10.451], [8.675, 8.676, 7.172], [1.496, 6.938, 11.504], [8.685, 10.321, 7.22], [1.073, 2.536, 11.28], [0.257, 4.085, 6.363], [2.465, 3.141, 6.987], [2.362, 7.782, 13.893], [2.119, 8.528, 7.506], [7.323, 1.287, 8.987], [10.026, 3.853, 7.816], [3.101, 0.407, 6.92], [5.366, 3.873, 5.799], [1.769, 8.208, 12.388], [0.922, 7.451, 7.568], [7.402, 4.799, 10.93], [6.096, 6.035, 15.822], [9.201, 5.213, 8.217], [4.964, 6.018, 14.694], [3.035, 9.13, 11.857], [3.167, 1.871, 7.668], [7.318, 8.254, 6.334], [10.104, 2.546, 21.666], [8.749, 9.55, 23.127], [3.499, 6.046, 23.136], [8.749, 6.046, 23.128], [10.117, 6.045, 21.659], [7.448, 4.293, 22.766], [10.117, 9.547, 21.658], [9.881, 6.162, 19.523], [4.626, 2.589, 19.568], [7.511, 1.32, 17.189], [2.202, 7.796, 22.766], [7.454, 7.796, 22.758], [1.657, 7.896, 18.024], [8.691, 0.81, 21.176], [6.299, 2.548, 23.194], [0.408, 2.795, 17.614], [8.443, 7.878, 19.009], [3.441, 4.288, 21.185], [9.871, 2.676, 15.828], [2.194, 0.798, 22.774], [9.726, 7.615, 17.164], [7.335, 9.714, 19.025], [7.35, 6.07, 19.316], [5.461, 9.368, 15.68], [5.705, 9.358, 17.55], [1.047, 2.546, 23.196], [5.97, 4.294, 21.382], [6.014, 2.584, 17.933], [3.23, 4.186, 18.978], [4.865, 6.046, 21.664], [0.721, 4.294, 21.383], [6.309, 6.051, 23.186], [2.135, 2.405, 18.851], [9.876, 2.69, 19.427], [3.453, 7.798, 21.182], [5.969, 0.8, 21.382], [4.853, 2.548, 21.673], [2.136, 5.896, 19.411], [3.459, 0.854, 19.06], [4.617, 5.996, 19.528], [6.31, 9.545, 23.188], [4.914, 0.862, 17.678], [5.98, 7.798, 21.37], [10.133, 0.838, 17.683], [7.448, 0.799, 22.765], [7.324, 2.552, 19.44], [4.864, 9.548, 21.666], [0.591, 9.58, 17.402], [3.49, 2.549, 23.154], [3.314, 7.629, 19.128], [8.692, 4.287, 21.177], [8.456, 4.363, 19.131], [1.058, 6.05, 23.19], [2.247, 10.39, 17.896], [3.498, 9.549, 23.138], [4.693, 4.213, 17.607], [0.721, 0.8, 21.383], [3.44, 0.81, 21.187], [5.919, 6.005, 17.803], [4.386, 9.47, 19.495], [2.196, 4.293, 22.772], [8.741, 2.548, 23.145], [9.541, 8.226, 14.513], [0.732, 7.797, 21.373], [7.219, 4.243, 17.476], [8.704, 7.798, 21.172], [8.537, 0.844, 18.961], [0.747, 6.051, 17.978], [9.894, 9.42, 19.354], [1.057, 9.544, 23.189], [4.552, 7.647, 17.609], [7.085, 7.78, 17.526], [5.04, 4.554, 14.017], [0.702, 3.417, 14.306], [5.345, 10.399, 13.149], [1.792, 4.381, 17.429], [7.205, 8.003, 14.897], [2.304, 5.24, 11.691], [9.129, 7.086, 12.56], [0.658, 9.892, 15.433], [8.316, 1.466, 15.347], [7.462, 9.514, 12.7], [8.908, 5.836, 15.112], [7.266, 3.079, 14.645], [8.462, 4.179, 15.878], [4.45, 8.961, 14.011]]}, "run_times": ["melt and quench of 2 cells with the learned potential PET-MAD, 64 runs (158 atoms): 2,712 to 5,168 s each on 4 vCPUs (AMD EPYC, Intel Xeon).", "r²SCAN relaxation, 124 runs (158 atoms): 103 to 993 s each on 16 vCPUs (AMD EPYC, Intel Xeon).", "HSE06 single point, 3 runs (158 atoms): 887 to 1,082 s each on 16 vCPUs (Intel Xeon)."]}